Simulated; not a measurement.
{"material": "amorphous W₅₉Mo₃₁B₁₀", "nominal_atomic_percent": {"B": 10.0, "Mo": 31.0, "W": 59.0}, "how_its_cells_were_made": "The learned potential PET-MAD-S 1.6 cooled 6 melts of about 100 atoms (starting temperature 4500 K) at 120 K/ps, with its pressure corrected to DFT's, to 45% of their starting temperature, and then to 300 K in a few ps. VASP, in r²SCAN at one k-point, without spin, then relaxed each glass's atoms and volume at 0 K. So fast a quench leaves more disorder than a real glass has, and the composition may really crystallise or unmix.", "cell": "Number 1 of 6. One cell's values scatter about the glass's.", "atoms_in_the_cell": {"B": 10, "Mo": 31, "W": 59}, "structure": {"method": "A learned potential's quench, relaxed in r²SCAN by VASP.", "cubic_cell_side_angstrom": 11.53, "positions_angstrom": {"B": [[1.67, 8.9, 11.23], [7.84, 3.26, 4.51], [1.93, 0.13, 2.29], [11.05, 4.66, 4.39], [4.82, 6.32, 6.6], [8.11, 6.03, 7.5], [5.34, 4.84, 7.56], [5.82, 8.77, 3.91], [0.67, 1.82, 5.46], [5.62, 1.2, 11.52]], "Mo": [[9.02, 6.09, 9.55], [10.25, 0.31, 5.43], [6.76, 8.1, 11.25], [2.86, 6.46, 3.29], [10.71, 10.71, 10.92], [7.95, 2.31, 6.81], [4.47, 6.94, 10.39], [4.83, 5.84, 1.21], [6.38, 1.09, 9.3], [11.46, 8.21, 0.89], [3.23, 1.73, 3.3], [10.7, 1.34, 0.62], [1.7, 10.97, 4.45], [1.72, 11.1, 11.52], [3.75, 9.28, 10.75], [4.08, 0.07, 1.3], [0.79, 8.37, 3.83], [3.64, 1.84, 10.39], [3.48, 10.3, 6.64], [6.7, 4.8, 5.82], [5.13, 4.24, 9.79], [8.27, 10.32, 9.87], [10.15, 8.22, 10.12], [11.07, 6.67, 5.3], [9.22, 6.31, 1.05], [4.9, 10.96, 4.11], [3.77, 4.27, 5.82], [7.55, 4.04, 8.66], [10.25, 9.39, 5.69], [1.53, 3.64, 4.03], [2.67, 4.7, 10.68]], "W": [[2.13, 4.44, 1.62], [7.72, 9.74, 4.93], [10.11, 2.76, 4.8], [3.15, 1.43, 5.96], [7.24, 7.36, 2.48], [4.44, 4.1, 3.35], [7.05, 5.57, 11.23], [9.65, 8.24, 3.21], [8.18, 11.21, 7.32], [9.21, 11.44, 2.81], [8.31, 7.16, 5.57], [0.7, 0.92, 9.56], [4.43, 3.04, 0.95], [1.2, 8.85, 6.56], [5.73, 8.56, 6.27], [10.52, 10.43, 8.13], [8.16, 0.63, 0.3], [0.85, 4.21, 6.41], [3.59, 8.02, 7.9], [8.64, 2.54, 2.33], [3.49, 8.7, 4.59], [10.84, 2.17, 7.49], [6.89, 10.17, 2.35], [6.01, 10.61, 11.34], [6.23, 6.63, 8.44], [3.6, 11.49, 8.8], [4.78, 8.47, 1.9], [10.82, 7.41, 7.77], [7.68, 0.88, 4.57], [1.77, 2.0, 0.97], [0.17, 5.06, 8.79], [11.49, 5.72, 11.41], [6.94, 3.02, 11.45], [11.45, 10.41, 2.2], [5.83, 9.65, 8.74], [0.42, 3.25, 10.62], [9.66, 4.8, 6.61], [6.14, 1.4, 2.29], [1.38, 9.74, 9.07], [5.72, 0.14, 6.63], [8.97, 5.28, 3.78], [9.37, 3.68, 11.1], [5.39, 6.5, 4.3], [8.26, 8.48, 7.92], [2.44, 9.47, 2.02], [1.63, 7.21, 9.67], [2.38, 7.04, 0.77], [6.88, 4.42, 2.43], [9.28, 1.51, 9.52], [0.18, 1.32, 3.19], [0.14, 6.13, 2.69], [10.96, 3.76, 2.01], [1.15, 0.18, 7.02], [2.25, 2.78, 8.32], [5.08, 2.64, 7.65], [8.85, 9.28, 0.77], [5.62, 2.34, 4.92], [3.2, 5.39, 8.16], [2.29, 6.47, 5.85]]}}, "density": {"method": "The volume that VASP's r²SCAN gave after the learned potential's quench.", "known_error": "Against 31 measured amorphous metals it was 3% high on average, and its root-mean-square error in a change was 9%.", "g_per_cm3": 15.1}, "resistivity": {"method": "Calculated by the Kubo–Greenwood formula, in r²SCAN without spin, by our plane-wave PAW DFT code, at 500 eV on a shifted 3×3×3 mesh. The formula's delta function is broadened to a half-width of 0.1 eV at 1/e of its height. The conductivity is averaged over the axes. The structure is VASP's relaxed one, with no thermal motion, so the temperature enters only by the Fermi function. Spin–orbit coupling, localisation beyond the cell, and a real sample's impurities, voids and surfaces are left out.", "known_error": "It narrowly missed our bar on 93 measured amorphous metals with under 40% of Mn, Fe and Co. It was about 10% low on average, and the root-mean-square error of the logarithm was 26% (32% among films), against 53% for one constant. By a split made afterwards, the 71 that are based on transition metals give 21% against 28%, with 83% of clearly different pairs in the right order, where our bar is 85%. All ten that measure over 300 µΩ cm came out at 0.4 to 0.7 of that. Only one of the 93 held nitrogen, and none was a boride or phosphide of an early transition metal.", "at_300_k_microohm_cm": 135.0, "at_other_broadenings_microohm_cm": {"0.05 eV": 141.0, "0.2 eV": 130.0, "0.4 eV": 129.0}, "notes_on_the_results": {"cautions": ["Among the checked alloys that were calculated at 100 to 200 µΩ cm, one constant did as well as this method (22%), so a small difference from another such alloy may not be real."]}}, "density_of_states": {"method": "Our sums over the same levels, in r²SCAN without spin, by our plane-wave PAW DFT code, each broadened by exp(−x²/s²) with s = 0.15 eV, and counting both spins.", "known_error": "It wasn't checked against measurements. A measured Sommerfeld coefficient is larger than the bare one, by the electrons' coupling to vibrations and spins.", "at_the_fermi_level_per_ev_and_atom": 0.64}, "run_times": ["r²SCAN ground state and Kubo–Greenwood sums in our DFT code (100 atoms): 297 s on 16 vCPUs (AMD EPYC)."]}